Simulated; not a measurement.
{"material": "amorphous SiO₂/largely crystalline HfO₂ with an oxide layer of 75% Eu and 25% Pr", "family": "dipole layers between amorphous silica and largely crystalline hafnia", "design": {"dopant": "Eu", "codopant": "Pr", "share": 25}, "added_cations_1e14_per_cm2": {"Eu": 5.44, "Pr": 1.81}, "method": "Learned potentials made this structure. NEP89 quenched the two films, and PET-MAD relaxed them, and then, with every mass set to 25 u, melted the middle of the stack at 5000 K, held it at 3200 K for 4.5 ps, cooled it to 1400 K in 9 ps and then to 100 K, and relaxed it. r²SCAN in VASP at 420 eV (PAW, Γ point, dipole correction) then relaxed it for up to 12 steps, towards 0.12 eV/Å. Atoms tagged 0 stayed where the potentials put them, and those tagged 2 moved as one body. A threshold shift is the vacuum step of a blank, which is the same stack with a layer of HfO₂, less this stack's. The learned potential is poor for open 4f shells, so it melted Y in place of Eu, and only the DFT relaxation tells the two apart. There Eu is trivalent, with its 4f electrons held in the core, so their levels are left out of the gap. The learned potential is poor for open 4f shells, so it melted La in place of Pr, and only the DFT relaxation tells the two apart. There Pr is trivalent, with its 4f electrons held in the core, so their levels are left out of the gap. Our DFT code has no PAW file of Eu, Gd or Yb with 4f in the core, so VASP calculated these cells. The undoped ones are our DFT code's.", "check_against_measurements": "This method missed its check: for six elements, differences between mean shifts were 0.32 V off, where 0.25 was allowed and predicting no change gives 0.44. That supports a large change's direction, and not its size. The other quantities are unchecked. No measured shift was compared for Eu. No measured shift was compared for Pr.", "limits": "There is no silicon channel, gate metal or fixed charge, and the layer was put at the interface by hand. The potentials have no explicit long-range electrostatics. PET-MAD's energies favour large dipoles more than r²SCAN's do, so it probably exaggerates differences between layers. The slab's free faces can set its gap. The melt's height is fixed by an assumed volume for each oxide, which the added thickness mostly repeats.", "note": "This is one small glass. Its step scatters from glass to glass by 0.6 to 1.2 V, depending on the layer, so only the mean of many is a prediction. A state's shares are of its weight inside VASP's PAW spheres, and another division would give other shares.", "caution": "Some of these results are doubtful; see the notes after them.", "zero_of_the_shifts": "The blank only adds HfO₂ to HfO₂, which should shift nothing, yet its vacuum step lies 0.26 ± 0.05 V from that of the stack with no layer, for an unknown cause. So the zero of these shifts is unsure by about that much, and those from the blank were mostly more negative than the measured ones.", "threshold_shift_of_all_cells_V": {"mean": -0.383, "standard_error": 0.066, "cells": 128, "mean_from_the_stack_with_no_layer": -0.118}, "r2SCAN": {"vacuum_step_hafnia_less_silica_eV": -1.84, "slab_gap_eV": 4.048, "highest_filled_state_shares": {"O": 0.96, "Si": 0.0, "Hf": 0.01, "Eu": 0.02, "Pr": 0.01}, "lowest_empty_state_shares": {"O": 0.15, "Si": 0.0, "Hf": 0.85, "Eu": 0.0, "Pr": 0.0}, "threshold_shift_V": 0.669, "largest_force_left_eV_per_angstrom": 0.146, "dopants": {"Eu": {"effective_coordination_number": 5.21, "oxygen_bond_angstrom": 2.29, "share_of_its_oxygens_on_Si": 0.42, "share_of_its_oxygens_on_Hf": 0.58}, "Pr": {"effective_coordination_number": 6.46, "oxygen_bond_angstrom": 2.475, "share_of_its_oxygens_on_Si": 0.75, "share_of_its_oxygens_on_Hf": 0.25}}, "Si_O_Si_bridges": 40, "oxygens_on_one_Si": 16, "O_O_bonds": 0}, "structure_from_the_learned_potentials": {"cell_angstrom": [10.5, 10.5, 29.0], "elements": "O O O O O Si Si O O O O O O O Si O O Si O O O Si Si Si Si O O Si O O O Si O Si O O O O O O O Si O O O Si O Si O O Si Si O O Si O Si O O Si Si O O O Si O Si O O Si O Si Hf Hf Hf Hf Hf O O O O Hf O O Hf O Hf Hf Hf O O O O Hf O Hf O O O O O O O O O O O O O O O Hf Hf O Hf O Hf O O O Hf O Hf O O O O Hf O Hf O Hf Hf Hf O O O O O O O O O Hf O Eu O Eu O O O Eu Eu O O Eu O Pr O O Eu O O Pr", "tags": "11101111001111100001111010001011000001101101100001000001001011000110000121212121212221212211122211122221221121121221221211112211111121221221221111111111111111111111", "positions_angstrom": [[6.5, 0.8, 14.236], [2.709, 10.22, 10.331], [2.168, 4.646, 9.98], [6.349, 4.383, 5.681], [7.058, 8.94, 9.258], [1.12, 7.473, 12.848], [2.093, 5.022, 11.578], [4.831, 7.734, 11.424], [3.03, 7.819, 6.033], [0.044, 4.913, 8.412], [10.351, 0.397, 9.772], [10.183, 6.135, 15.537], [9.584, 1.736, 12.02], [7.475, 7.415, 11.358], [2.921, 1.228, 10.973], [4.617, 9.996, 6.202], [5.6, 1.878, 5.687], [1.66, 4.864, 8.468], [2.139, 3.711, 7.436], [10.02, 7.564, 12.953], [8.186, 9.918, 11.648], [6.802, 9.785, 14.84], [2.598, 9.883, 8.745], [7.954, 4.515, 5.946], [5.998, 6.789, 10.873], [3.749, 8.804, 8.382], [10.024, 2.492, 7.367], [2.183, 3.877, 5.815], [4.039, 2.085, 10.086], [4.959, 3.397, 7.761], [1.473, 1.984, 10.904], [1.199, 6.665, 15.719], [3.728, 3.622, 5.385], [8.817, 10.15, 6.082], [9.662, 0.844, 5.35], [1.021, 2.878, 5.219], [1.15, 9.013, 8.38], [5.331, 5.39, 14.146], [6.203, 6.548, 9.265], [2.187, 6.271, 7.873], [0.949, 4.337, 12.452], [5.07, 4.602, 12.742], [5.723, 0.973, 8.16], [9.503, 8.458, 9.851], [3.535, 0.865, 12.434], [6.803, 7.678, 8.232], [1.872, 5.429, 5.406], [10.202, 9.527, 8.864], [5.679, 7.827, 7.063], [3.536, 4.619, 12.234], [5.149, 3.364, 6.133], [10.038, 2.383, 5.739], [9.385, 9.998, 7.583], [8.171, 4.303, 7.561], [5.798, 0.552, 6.578], [3.068, 0.874, 8.07], [9.48, 3.697, 8.309], [8.848, 3.365, 5.199], [2.143, 5.539, 16.46], [4.233, 8.568, 6.868], [8.049, 8.763, 10.576], [9.515, 2.978, 9.777], [7.244, 10.468, 6.198], [8.555, 5.945, 5.429], [9.135, 7.288, 6.148], [1.834, 6.643, 11.643], [4.392, 1.902, 8.509], [8.223, 7.359, 7.507], [0.26, 7.228, 6.326], [1.817, 6.752, 6.361], [8.934, 8.699, 5.347], [10.345, 1.804, 10.597], [0.929, 1.38, 23.365], [5.039, 4.665, 19.677], [3.523, 3.13, 22.28], [7.572, 9.881, 18.244], [8.772, 6.63, 22.256], [4.158, 3.241, 15.753], [2.407, 4.879, 21.984], [1.76, 4.726, 18.927], [7.652, 4.881, 21.972], [5.53, 4.744, 16.081], [4.894, 3.134, 23.753], [7.336, 10.124, 23.79], [6.188, 1.379, 23.376], [8.843, 10.138, 20.116], [3.524, 6.632, 22.277], [7.755, 3.335, 18.406], [8.77, 10.13, 22.255], [2.081, 3.128, 23.801], [9.288, 1.919, 14.732], [4.012, 6.592, 20.003], [9.139, 6.632, 20.096], [6.189, 4.88, 23.373], [10.138, 3.13, 23.731], [0.933, 4.878, 23.366], [1.073, 7.013, 19.384], [3.396, 1.089, 17.843], [3.548, 10.201, 15.186], [4.934, 1.386, 21.794], [4.934, 8.38, 21.793], [7.337, 6.63, 23.787], [2.079, 6.63, 23.793], [3.656, 10.1, 20.24], [7.653, 8.38, 21.969], [10.181, 1.384, 21.775], [3.674, 3.142, 20.126], [0.681, 2.206, 18.242], [10.181, 8.384, 21.777], [6.852, 5.108, 19.033], [4.313, 5.083, 17.81], [6.19, 8.378, 23.371], [10.435, 5.037, 19.651], [7.337, 3.131, 23.789], [0.933, 8.381, 23.364], [6.65, 8.079, 18.815], [3.522, 10.133, 22.276], [4.893, 10.133, 23.748], [6.016, 2.744, 19.277], [2.078, 10.131, 23.797], [10.292, 1.6, 16.418], [9.298, 4.724, 18.046], [4.491, 1.324, 19.547], [0.83, 0.013, 16.133], [10.14, 6.631, 23.731], [4.893, 6.632, 23.753], [8.368, 4.48, 13.659], [10.28, 8.512, 19.643], [0.854, 10.141, 19.302], [2.614, 9.9, 16.847], [1.678, 9.002, 12.815], [2.637, 6.557, 18.207], [8.77, 3.131, 22.257], [10.175, 1.238, 19.635], [2.405, 1.382, 21.981], [10.181, 4.878, 21.779], [9.189, 3.151, 20.108], [2.408, 8.384, 21.983], [4.931, 4.885, 21.794], [8.709, 1.318, 18.012], [10.137, 10.136, 23.73], [7.652, 1.38, 21.978], [9.139, 8.564, 17.988], [4.908, 8.562, 19.637], [6.013, 5.336, 11.624], [4.453, 1.635, 14.363], [5.963, 10.446, 19.298], [2.486, 3.345, 17.319], [6.746, 9.926, 16.475], [1.042, 2.974, 15.744], [6.868, 6.302, 16.109], [8.054, 6.61, 17.86], [3.92, 9.053, 12.883], [1.814, 6.858, 14.222], [5.786, 8.746, 14.108], [7.767, 2.461, 13.219], [5.589, 3.081, 12.988], [7.772, 6.778, 13.912], [8.3, 9.2, 14.541], [3.678, 8.417, 18.049], [10.411, 4.19, 14.271], [6.963, 3.492, 16.605], [1.603, 7.905, 16.731], [9.924, 10.062, 13.18]]}, "structure_after_r2SCAN": {"cell_angstrom": [10.5, 10.5, 29.0], "elements": "O O O O O Si Si O O O O O O O Si O O Si O O O Si Si Si Si O O Si O O O Si O Si O O O O O O O Si O O O Si O Si O O Si Si O O Si O Si O O Si Si O O O Si O Si O O Si O Si Hf Hf Hf Hf Hf O O O O Hf O O Hf O Hf Hf Hf O O O O Hf O Hf O O O O O O O O O O O O O O O Hf Hf O Hf O Hf O O O Hf O Hf O O O O Hf O Hf O Hf Hf Hf O O O O O O O O O Hf O Eu O Eu O O O Eu Eu O O Eu O Pr O O Eu O O Pr", "tags": "11101111001111100001111010001011000001101101100001000001001011000110000121212121212221212211122211122221221121121221221211112211111121221221221111111111111111111111", "positions_angstrom": [[6.397, 0.715, 14.038], [2.715, 10.211, 10.33], [2.225, 4.652, 9.941], [6.349, 4.383, 5.681], [7.018, 8.944, 9.247], [0.928, 7.41, 12.768], [2.053, 5.029, 11.51], [4.723, 7.649, 11.259], [3.03, 7.819, 6.033], [0.044, 4.913, 8.412], [10.367, 0.391, 9.752], [9.809, 6.448, 15.656], [9.669, 1.682, 12.001], [7.376, 7.424, 11.312], [2.901, 1.263, 10.909], [4.617, 9.996, 6.202], [5.6, 1.878, 5.687], [1.66, 4.864, 8.468], [2.139, 3.711, 7.436], [9.831, 7.493, 12.782], [8.118, 9.943, 11.617], [6.683, 9.722, 14.675], [2.592, 9.879, 8.734], [7.954, 4.515, 5.946], [5.938, 6.741, 10.774], [3.749, 8.804, 8.382], [10.024, 2.492, 7.367], [2.183, 3.877, 5.815], [4.068, 2.087, 10.075], [4.959, 3.397, 7.761], [1.488, 2.037, 10.761], [0.891, 6.765, 15.709], [3.728, 3.622, 5.385], [8.817, 10.15, 6.082], [9.662, 0.844, 5.35], [1.021, 2.878, 5.219], [1.15, 9.013, 8.38], [5.28, 5.423, 14.004], [6.226, 6.492, 9.192], [2.187, 6.271, 7.873], [0.846, 4.318, 12.26], [5.009, 4.579, 12.64], [5.723, 0.973, 8.16], [9.473, 8.466, 9.847], [3.425, 0.902, 12.393], [6.803, 7.678, 8.232], [1.872, 5.429, 5.406], [10.202, 9.527, 8.864], [5.679, 7.827, 7.063], [3.457, 4.624, 12.221], [5.149, 3.364, 6.133], [10.038, 2.383, 5.739], [9.385, 9.998, 7.583], [8.171, 4.303, 7.561], [5.798, 0.552, 6.578], [3.065, 0.879, 8.078], [9.48, 3.697, 8.309], [8.848, 3.365, 5.199], [1.741, 5.55, 16.421], [4.233, 8.568, 6.868], [8.012, 8.773, 10.565], [9.496, 2.966, 9.77], [7.244, 10.468, 6.198], [8.555, 5.945, 5.429], [9.135, 7.288, 6.148], [1.781, 6.653, 11.61], [4.397, 1.91, 8.496], [8.223, 7.359, 7.507], [0.26, 7.228, 6.326], [1.817, 6.752, 6.361], [8.934, 8.699, 5.347], [10.363, 1.802, 10.561], [0.889, 1.358, 23.105], [4.984, 4.647, 19.423], [3.483, 3.109, 22.02], [7.489, 9.866, 18.014], [8.732, 6.608, 21.996], [4.051, 3.348, 15.592], [2.367, 4.857, 21.724], [1.732, 4.727, 18.863], [7.612, 4.859, 21.712], [5.467, 4.778, 15.916], [4.854, 3.113, 23.493], [7.296, 10.103, 23.53], [6.148, 1.357, 23.116], [8.774, 10.117, 19.889], [3.484, 6.61, 22.017], [7.686, 3.318, 18.15], [8.73, 10.108, 21.996], [2.041, 3.106, 23.541], [9.102, 1.521, 14.62], [3.948, 6.583, 19.79], [9.076, 6.613, 19.858], [6.149, 4.858, 23.113], [10.098, 3.108, 23.472], [0.893, 4.856, 23.107], [0.954, 7.004, 19.101], [3.377, 1.072, 17.608], [3.497, 10.098, 15.028], [4.894, 1.365, 21.534], [4.894, 8.359, 21.533], [7.297, 6.608, 23.528], [2.039, 6.609, 23.533], [3.612, 10.081, 19.992], [7.613, 8.358, 21.709], [10.141, 1.362, 21.515], [3.636, 3.115, 19.88], [0.607, 2.173, 18.054], [10.141, 8.362, 21.517], [6.774, 5.075, 18.731], [4.191, 5.134, 17.596], [6.15, 8.356, 23.112], [10.37, 5.025, 19.427], [7.297, 3.11, 23.53], [0.893, 8.359, 23.104], [6.609, 8.08, 18.57], [3.482, 10.112, 22.016], [4.853, 10.112, 23.488], [5.941, 2.733, 19.0], [2.038, 10.109, 23.537], [10.21, 1.547, 16.221], [9.284, 4.625, 17.812], [4.456, 1.3, 19.313], [0.824, 0.026, 15.92], [10.1, 6.61, 23.471], [4.853, 6.61, 23.493], [8.323, 4.454, 13.621], [10.199, 8.518, 19.402], [0.777, 10.131, 19.094], [2.566, 9.879, 16.673], [1.522, 8.913, 12.901], [2.568, 6.56, 18.044], [8.73, 3.109, 21.997], [10.08, 1.222, 19.407], [2.365, 1.361, 21.722], [10.141, 4.857, 21.519], [9.09, 3.118, 19.881], [2.368, 8.362, 21.723], [4.891, 4.863, 21.534], [8.632, 1.306, 17.795], [10.097, 10.114, 23.47], [7.612, 1.358, 21.718], [9.1, 8.641, 17.742], [4.883, 8.552, 19.4], [5.954, 5.285, 11.51], [4.371, 1.62, 14.314], [5.92, 10.429, 19.114], [2.372, 3.339, 17.165], [6.572, 9.933, 16.301], [0.871, 2.963, 15.518], [6.699, 6.361, 15.922], [8.113, 6.604, 17.516], [3.817, 9.043, 12.699], [1.38, 6.591, 14.15], [5.701, 8.651, 13.935], [7.743, 2.402, 13.064], [5.518, 3.066, 12.898], [7.599, 6.807, 13.745], [8.17, 9.084, 14.45], [3.625, 8.386, 17.845], [10.418, 4.457, 14.17], [6.904, 3.49, 16.351], [1.541, 7.986, 16.55], [9.836, 10.047, 13.2]]}, "notes_on_the_results": {"known_limit": "Where our DFT code holds a lanthanide's 4f shell in the core, it uses pslibrary's PAW files with an added f projector. That projector was set by agreement with VASP, so a repeat in VASP isn't wholly independent. "}, "run_times": ["melt and quench of 2 cells with the learned potential PET-MAD, 64 runs (164 atoms): 2,054 to 5,279 s each on 4 vCPUs (AMD EPYC, Intel Xeon).", "r²SCAN relaxation in VASP, 128 runs (164 atoms): 1,186 to 5,922 s each on 16 vCPUs (AMD EPYC, Intel Xeon).", "HSE06 single point in VASP, 4 runs (164 atoms): 1,214 to 2,394 s each on 16 vCPUs (AMD EPYC)."]}